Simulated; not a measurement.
{"formula": "Cs2PtBr2F4", "space_group": "I4/mmm", "property": "effective masses", "method": {"name": "r²SCAN+rVV10 without spin–orbit coupling or phonons, as the bare bands' conductivity masses, averaged over each edge's carriers at 300 K", "program": "The DFT code and BoltzTraP2 26.3.1", "known_error": "We have no test on the edges of a gap that may lie between d levels, whose masses depend strongly on the functional."}, "notes": ["A carrier's mass is the harmonic mean over directions.", "The distance to the next band is the least at one k-point, among the states within 0.1 eV of the edge.", "Spin–orbit coupling on its heavy atoms can change the masses markedly.", "Spin–orbit coupling splits a degenerate valence top, and can make the holes' density-of-states mass lighter.", "Coordinates of k are in the reciprocal axes of the conventional cell.", "The remaining notes are on the crystal's structure and ground state.", "In our tests on compounds of Rh, Ir, Pd, Pt or Au with oxygen or a halogen, the gap in r²SCAN+rVV10 was typically 30 to 50% narrower than HSE06's, which may itself be too wide.", "With spin–orbit coupling a gap in r²SCAN+rVV10 is usually too narrow, so it needn't be nearer the real one than the gap without."], "structure": {"cell": {"a": 7.118, "c": 8.246}, "sites": [["Cs", "4d", 0, 0.5, 0.25], ["Pt", "2a", 0, 0, 0], ["Br", "4e", 0, 0, 0.2982], ["F", "8h", 0.1948, 0.1948, 0]], "relaxed_in": "r²SCAN+rVV10", "starting_structure": "a calculated one from the Alexandria database"}, "values": {"electron_mass_mₑ": 0.42, "electron_masses_by_direction_mₑ": {"in the ab plane": 3.7, "along c": 0.15}, "electron_density_of_states_mass_mₑ": 1.2, "effective_density_of_conduction_states_at_300_K_per_cm3": 3.2e+19, "conduction_bottom_at": "zone-boundary point k = (0, 0, 1)", "distance_to_the_next_conduction_band_eV": 1.33, "hole_mass_mₑ": 2.2, "hole_masses_by_direction_mₑ": {"in the ab plane": 3.0, "along c": 1.4}, "hole_density_of_states_mass_mₑ": 3.6, "effective_density_of_valence_states_at_300_K_per_cm3": 1.7e+20, "valence_top_at": "zone-boundary point k = (0, 0, 1)", "distance_to_the_next_valence_band_eV": 0.0}, "ground_state": {"method": "r²SCAN+rVV10", "program": "dft", "energy_above_hull_meV_per_atom": 37, "magnetic_order": "none"}, "notes_on_the_results": {"notes": ["Two bands meet at the valence top, to within 5 meV."]}, "run_times": {"this_property": ["r²SCAN+rVV10 single point with band energies (9 atoms, 75 k-points, bands at 36 k-points): 18 s on 4 vCPUs (Intel Xeon).", "r²SCAN+rVV10 single point with band energies, 5 runs (9 atoms, 75 k-points): from 9 s (bands at 247 k-points) to 14 s (bands at 320 k-points) on 16 vCPUs (Intel Xeon), summing to 63 s.", "BoltzTraP2, band interpolation and Boltzmann transport (9 atoms, 4 bands, 681 irreducible k-points): 16 s on 4 vCPUs (Intel Xeon).", "Together these used 19 vCPU-minutes."]}}